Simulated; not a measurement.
{"formula": "Ti3Ta2Co2", "space_group": "C2/m", "property": "magnetocrystalline anisotropy and orbital moments", "method": {"name": "r²SCAN with spin–orbit coupling, in the projected form, by second variation, summed by tetrahedra", "program": "dft", "known_error": "On 20 ferromagnetic metals in our tests, given their measured structures and orders, it had the measured easy direction for 16 and the anisotropy constant within a factor of two for 10, but another order can reverse its sign. r²SCAN has no unique form for spins that can tilt. On 60 random magnets with small cells, in the DFT code but with smearing, older PAW data and coarser k-meshes, the spin–orbit part in its multicollinear form, which we trust less, differed from the projected form's by a median of 21%, and had the other sign for 6. In the projected form, second variation came within 10% of self-consistent runs for 56 of the 58 of those that had both."}, "notes": ["With so heavy an element, second variation can be a third off a self-consistent result.", "The anisotropy is for 0 K, and includes the dipolar energy. We haven't tested the orbital moments against measurements.", "An element's sites are numbered as they come in the structure.", "The remaining notes are on the crystal's structure and ground state.", "r²SCAN puts the magnetic metals Cr, Fe and Co too low in energy beside many of their compounds, so one that has been made can seem unstable, most of all where that element is among its competing phases.", "r²SCAN can give a metal moments that are too large, or that the real one lacks, and can choose the wrong order."], "caution": "The crystal's structure or ground state is in some doubt; see the notes after the results.", "values": {"anisotropy_constant_MJ_per_m3": 0.34, "anisotropy_energy_meV_per_magnetic_atom": 0.11, "easy_axis": "[1 0 0.80]", "hard_axis": "b", "direction_is_clear_of_the_k_point_error": true, "spin_magnetisation_T": 0.06, "orbital_moments_μB": {"spins along [1 0 0.80]": {"Ti1": -0.011, "Ti2": -0.007, "Ta": 0.004, "Co": 0.029}, "spins along [−0.18 0 1]": {"Ti1": -0.01, "Ti2": -0.011, "Ta": 0.002, "Co": 0.028}}}, "structure": {"cell": {"a": 10.346, "b": 2.955, "c": 7.748, "beta": 115.08}, "sites": [["Ti", "2a", 0, 0, 0], ["Ti", "4i", 0.1101, 0, 0.4445], ["Ta", "4i", 0.3438, 0, 0.1733], ["Co", "4i", 0.3356, 0, 0.762]], "relaxed_in": "r²SCAN", "starting_structure": "a calculated one from the Alexandria database"}, "ground_state": {"method": "r²SCAN", "program": "dft", "energy_above_hull_meV_per_atom": 100, "magnetic_order": "ferromagnetic", "kind_of_order_is_decided_in_this_method": false}, "notes_on_the_results": {"notes": ["Spin–orbit coupling is added to the collinear state by second variation. In r²SCAN the spin moments within atomic spheres are Ti1 −0.13, Ti2 −0.09, Co 0.59 μB.", "The easiest direction is [1 0 0.80]. Spins along [−0.18 0 1] cost 0.114 meV per magnetic atom more, and along b, the hardest, 0.122. The barrier between the first two is K = 0.339 MJ/m³, to within about 0.067 from the k-points and how they are summed.", "In meV per magnetic atom, the energy along [−0.18 0 1] less that along [1 0 0.80] is made of +0.069 from spin–orbit coupling in second variation with smearing, +0.045 from removing the smearing and +0.000 from the dipolar fields between the atoms (without a sample's shape). Half the change in each element's spin–orbit energy is Ti +0.004, Ta +0.069, Co −0.020. That splits what two elements cause together equally between them, and would add up to the first part if second order were exact. The shares leave out what removing the smearing adds, so they are at best a rough guide to which element causes the anisotropy.", "Orbital moments are means over a site's atoms, projected on orthogonalised (Löwdin) atomic orbitals, in second variation, and positive where parallel to the atom's spin.", "The anisotropy field 2|K|/M would be 14.1 T and the hardness 10.80, but no field, magnetic hardness or energy product is given as a value where μ₀M is under 0.2 T.", "The dipolar part is summed over the spin density of the run without spin–orbit coupling. It leaves out each atom's field on itself, taking an atom to be all the points that lie nearest to it.", "In its projected form, r²SCAN sees the spin density only along the direction that is being tested, so a tilt of the spins away from that direction has no exchange field.", "The finest k-mesh has 3,200 points. The directions' energies are summed on it by tetrahedra, which have no smearing but converge more slowly with the k-mesh. The density, the spin and orbital moments and the elements' shares have a Gaussian smearing of 0.1 eV. The PAW data and the cutoff, of 561 eV, are the defaults of the DFT code.", "The remaining notes are on the crystal's structure and ground state.", "The magnetic order is undecided, since the lowest states are too close to rank with confidence."]}, "run_times": {"this_property": ["r²SCAN single point (7 atoms, 400 k-points, spin-polarised): 95 s on 4 vCPUs (Intel Xeon).", "NumPy and SciPy, dipolar sum over the spin density: 7 s on 4 vCPUs (Intel Xeon).", "r²SCAN single point with force-theorem magnetic anisotropy, continued from the converged state (7 atoms, 400 k-points, 3,200-point k-mesh for the non-self-consistent bands, spin-polarised): 13 min on 4 vCPUs (Intel Xeon).", "Together these used 61 vCPU-minutes."]}}